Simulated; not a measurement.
{"formula": "C12H14MgN4O10", "space_group": "P-1", "property": "refractive index and optical absorption", "method": {"name": "r²SCAN+rVV10 by independent particles, moved to HSE06's gap, without excitons, local fields, phonons or spin–orbit coupling", "program": "dft", "known_error": "In our tests on three crystals of molecules or rare-gas atoms the refractive index was 6 to 9% too high, partly because their relaxed cells are denser than the measured ones."}, "notes": ["Local fields, which are strong in a molecule or a molecular ion, would lower the index most along its bonds, and can halve the birefringence, though they hardly changed a carbonate's.", "The onsets rest on HSE06's gap, which is too narrow in such crystals, and leave out excitons, which lower a real edge and so take back much of that error, or reverse it. In our two tests, that gap lay 0.3 and 0.4 eV above the measured edge of absorption.", "The remaining notes are on the crystal's structure and ground state.", "In a crystal of molecules, the gap in r²SCAN+rVV10 was typically 35 to 45% narrower than by G₀W₀ in our tests."], "structure": {"cell": {"a": 4.819, "b": 8.826, "c": 9.276, "alpha": 105.82, "beta": 99.23, "gamma": 93.32}, "sites": [["Mg", "1a", 0, 0, 0], ["C", "2i", 0.0153, 0.6826, 0.3818], ["C", "2i", 0.0254, 0.5942, 0.2233], ["C", "2i", 0.0902, 0.8699, 0.6041], ["C", "2i", 0.1266, 0.239, 0.3949], ["C", "2i", 0.2369, 0.0189, 0.7149], ["C", "2i", 0.3178, 0.2596, 0.288], ["O", "2i", 0.1519, 0.0695, 0.8381], ["O", "2i", 0.2967, 0.1577, 0.1608], ["O", "2i", 0.27, 0.8214, 0.9961], ["O", "2i", 0.4372, 0.0876, 0.6774], ["O", "2i", 0.4949, 0.379, 0.3358], ["N", "2i", 0.1639, 0.3523, 0.5336], ["N", "2i", 0.172, 0.817, 0.4651], ["H", "2i", 0.0928, 0.5226, 0.8068], ["H", "2i", 0.0678, 0.3394, 0.853], ["H", "2i", 0.2435, 0.5813, 0.2084], ["H", "2i", 0.3311, 0.873, 0.4291], ["H", "2i", 0.3123, 0.4506, 0.5682], ["H", "2i", 0.3647, 0.8317, 0.0997], ["H", "2i", 0.4248, 0.8188, 0.9383]], "relaxed_in": "r²SCAN+rVV10", "starting_structure": "a measured one from the Crystallography Open Database"}, "values": {"refractive_index_at_long_wavelengths": 1.68, "electronic_permittivity": 2.83, "refractive_index_at_589_nm": 1.71, "refractive_index_at_589_nm_by_polarisation": {"at 46° from b": 1.46, "at 36° from c": 1.8, "at 42° from a": 1.85}, "birefringence_at_long_wavelengths": 0.354, "birefringence_at_589_nm": 0.392, "abbe_number": 30, "onset_of_direct_absorption_at_1_per_μm_eV": 4.91, "onset_above_band_gap_eV": 0.21, "onset_of_direct_absorption_at_10_per_μm_eV": 4.98, "direct_absorption_at_589_nm_per_μm": 0, "efficiency_of_an_ideal_solar_cell_0.5_μm_thick_by_direct_absorption_percent": 0.0}, "ground_state": {"method": "r²SCAN+rVV10", "program": "dft", "energy_above_hull_meV_per_atom": 116, "magnetic_order": "none"}, "notes_on_the_results": {"notes": ["Every transition is moved up by 1.07 eV, which makes the least direct gap 4.85 eV, as in HSE06. The band gap in HSE06 is 4.69 eV, and without phonons nothing is absorbed between the two.", "The transition across r²SCAN+rVV10's least direct gap, at Γ, is forbidden or nearly so: its Kane energy 2|p|²/m is under 0.01 eV. The first transition at that point whose mean Kane energy is 1 eV or more lies 1.22 eV higher.", "Some polarisation reaches 1 per μm at 4.88 eV, and at 5.11 eV all of them do, a spread of 0.23 eV. The first polarisation lies at 46° from a and the last at 29° from c, 82° apart.", "Up to 12 eV, the mean ε₂, smoothed by 0.1 eV, has 5 peaks, of which the lowest in energy and the most prominent are 3.2 at 5.1 eV, 2.9 at 6.3 eV, 2.1 at 7.3 eV and 2.0 at 8.5 eV."]}, "run_times": {"this_property": ["HSE06 single point with band energies (41 atoms, 16 k-points, bands at 6 k-points): 45 s on 16 vCPUs (Intel Xeon).", "r²SCAN+rVV10 single point with independent-particle optics (41 atoms, 54 k-points, 171 bands, k·p interpolation between the k-points): 39 s on 16 vCPUs (Intel Xeon).", "r²SCAN+rVV10 single point with independent-particle optics (41 atoms, 54 k-points, 1 k-point for the optics, 61 empty bands): 49 s on 16 vCPUs (Intel Xeon).", "Together these used 35 vCPU-minutes."]}}